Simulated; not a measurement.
{"material": "amorphous In₂O₃", "defect": "N in place of O", "method": "These results are calculated by density functional theory, in the hybrid HSE06 unless a key names another functional. The film is modelled by 6 periodic cells, with no surface, which were chosen from 8 for a low energy and a wide gap. First the learned potential PET-MAD-S 1.6 quenched them from the melt at about 60 K/ps, with springs to keep hot anions from pairing. r²SCAN then aged each by keeping whichever of over 100 local disturbances lowered it, and r²SCAN+rVV10 relaxed it to zero stress. Plain r²SCAN then relaxed its atoms once more. Each site is a random O atom of a cell. The film only relaxes about the defect, and isn't melted or annealed with it, so an impurity that was there during growth may be bonded otherwise. Our plane-wave PAW DFT code relaxed each charge at fixed volume and spin, first in r²SCAN (500 eV) from distorted starts and from the neighbouring charges' structures, and then in HSE06 (450 eV) from the best of those, at the k-point (¼, ¼, ¼), with Γ too for the band edges. Spin–orbit coupling and zero-point motion are left out. Charged cells have Kumagai and Oba's correction, and vertical levels that of Gake et al., both in our own code, with the film's dielectric constants from perturbation theory in r²SCAN, at Γ in one to three of its cells.", "known_error": "In our tests, mostly on vacancies, H and main-group guests in oxides and nitrides, a site's thermodynamic level in HSE06 moved by 0.05 eV in VASP at the same structures (root mean square), by 0.2 in a cell four times as large, and by 0.2 with 60% more starts, which moved a mean of six sites by 0.1. Most hardly moved, and a few by 1 eV or more. Those starts moved HSE06's vertical levels by 0.4 eV, and formation energies in both HSE06 and r²SCAN by 0.2, apart from two sites in Si₃N₄. Where we compared them, HSE06's gaps of such cells lay from about 1.5 eV under measured ones (SiO₂ and AlN) to about 1 over (Nb₂O₅), so whether a level near an edge is in a real film's gap isn't settled.", "check_against_measurements": "In HSE06, eleven vertical levels in amorphous oxides were 0.9 eV from measured absorption, photoemission and detrapping energies (root mean square), which misses our bar of 0.6, though an absorption also has the attraction that these leave out. The error in a change was 1.2 eV, against 2.1 for predicting none. HSE06's thermodynamic levels in two silicate glasses failed against redox potentials in melts: under 80% of pairs were in order, and changes were worse than predicting none. A melt compensates each charge and these cells don't, and the errors follow the defect's charge, by about 1 eV for each unit.", "definitions": "A level is the Fermi level at which two relaxed charges are equal in energy, whatever barrier lies between them. A vertical level keeps the atoms of its first charge, and has no attraction between electron and hole. Each method's edges are its own highest filled and lowest empty levels of the same cell with nothing added. They can be tail states, and they and the film's own traps can lie on the miscoordinated atoms that a fast quench leaves. U is the level at which a charge gains an electron less that at which it loses one. It is given only at sites where every carrier is on or beside the defect, so its mean needn't be the difference of the mean levels. A carrier counts as spread if under about half of it lies in a sphere of 15 atoms' volume. So small a cell can't hold a shallow, hydrogen-like state. A state with no unpaired electron is spin-restricted. Each method has its own state of each charge, which is the lowest that it found, except that one with a spread carrier has to be 0.7 eV lower to count, and one with a carrier trapped elsewhere 0.5 eV. Charges that weren't tried can be lower, as the film itself can trap further carriers. A bond is any contact within 0.45 Å of the covalent radii's sum that no third atom bridges at over 80°. Formation energies have the Fermi level at the method's own valence edge, and exchange atoms with N₂ molecules and O₂ molecules. They leave out what the glass itself gained, where undoing the defect shows a gain. An atom's spin or share is that in its Voronoi cell.", "charges_tried": ["+1", "0", "−1"], "site": "1 of 6", "place_angstrom": [2.35, 4.81, 4.66], "bonds_of_the_O_that_was_there_in_r2scan": "In at 2.13, In at 2.14, In at 2.16 Å", "the_host_cells_atoms_by_number_of_bonds_in_r2scan": {"In": {"5": 13, "6": 28, "7": 1}, "O": {"3": 12, "4": 51}}, "structure_before_relaxing_made_from_the_r2scan_host": {"lattice_angstrom": [[11.032, 0.12, -0.12], [0.121, 11.403, -0.137], [-0.122, -0.139, 10.785]], "positions_angstrom": {"In1": [1.84, 6.7, 9.29], "In2": [9.65, 4.87, 6.31], "In3": [7.88, 2.33, 7.94], "In4": [6.54, 10.0, 7.52], "In5": [6.27, 4.1, 5.9], "In6": [9.14, 10.82, 5.7], "In7": [10.49, 5.0, 2.98], "In8": [1.48, 9.78, 8.03], "In9": [4.71, 3.44, 9.56], "In10": [9.07, 2.32, 4.21], "In11": [7.63, 8.54, 10.56], "In12": [1.3, 7.07, 5.53], "In13": [3.9, 9.38, 10.35], "In14": [7.4, 5.58, 8.67], "In15": [5.98, 8.79, 2.44], "In16": [9.4, 11.39, 9.0], "In17": [10.43, 6.89, 0.0], "In18": [6.09, 0.4, -0.04], "In19": [8.51, 10.86, 2.52], "In20": [4.2, 5.75, 4.13], "In21": [5.63, 0.68, 4.68], "In22": [3.38, 11.33, 2.55], "In23": [8.11, 2.72, 0.98], "In24": [0.84, 10.87, 4.02], "In25": [10.73, 3.53, 9.24], "In26": [0.56, 1.65, 6.93], "In27": [2.47, 4.25, 6.71], "In28": [9.64, 7.98, 3.02], "In29": [0.61, 9.61, 0.47], "In30": [5.18, 3.11, 2.17], "In31": [4.46, 6.92, 7.6], "In32": [0.08, 1.75, 1.26], "In33": [7.37, 5.61, 2.56], "In34": [3.83, 9.44, 5.34], "In35": [2.07, 2.82, 3.87], "In36": [2.38, 7.63, 2.38], "In37": [2.73, 0.99, 10.05], "In38": [7.23, 7.51, 5.22], "In39": [3.84, 1.33, 7.13], "In40": [9.63, 8.28, 7.76], "In41": [2.28, 4.39, 0.65], "In42": [5.04, 6.34, 0.45], "O43": [11.32, 8.32, 9.04], "O44": [1.25, 2.34, 10.48], "O45": [8.19, 3.18, 5.94], "O46": [7.68, 1.35, 9.94], "O47": [2.03, 0.44, 7.96], "O48": [10.49, 6.82, 6.45], "O49": [4.59, 5.3, 6.25], "O50": [3.22, 8.25, 8.75], "O51": [1.77, 9.74, 2.3], "O52": [2.76, 11.08, 4.61], "O53": [3.21, 3.07, 8.21], "O54": [5.43, 2.2, 6.05], "O55": [7.74, 0.29, 7.35], "O56": [4.25, 8.27, 1.21], "O57": [9.4, 1.28, 2.34], "O58": [3.17, 7.62, 4.33], "O59": [4.07, -0.02, 0.77], "O60": [2.27, 2.23, 5.83], "O61": [5.77, 9.8, 9.49], "O62": [5.76, 6.7, 9.25], "O63": [0.51, 6.91, 3.53], "O64": [2.31, 6.27, 7.27], "O65": [6.32, 3.76, 8.32], "O66": [4.71, 1.2, 9.24], "O67": [3.56, 5.47, -0.8], "O68": [9.75, 8.83, 0.98], "O69": [7.11, 10.25, 1.09], "O70": [8.75, 7.01, 9.4], "O71": [9.45, 6.16, 1.63], "O72": [8.15, 9.0, 6.35], "O73": [1.39, 7.55, 0.58], "O74": [6.29, 4.51, 0.84], "O75": [9.89, 3.36, 0.29], "O76": [3.86, 2.96, 0.55], "O77": [7.71, 0.51, 4.41], "O78": [5.44, 8.33, 6.4], "O79": [8.49, 3.82, 2.78], "O80": [10.48, 10.32, 7.35], "O81": [6.51, 1.6, 1.68], "O82": [0.45, 3.77, 7.38], "O83": [7.8, 9.0, 3.48], "O84": [1.85, 9.01, 6.16], "O85": [5.81, 4.33, 3.77], "O86": [10.61, 3.81, 4.65], "O87": [10.48, 0.92, 5.24], "O88": [7.49, 5.86, 6.55], "O89": [0.61, 5.17, 10.15], "O90": [10.02, 1.73, 8.23], "O91": [4.06, 1.83, 3.42], "O92": [5.01, 10.98, 6.34], "O93": [8.71, 6.36, 4.12], "O94": [8.34, 9.6, 8.96], "O95": [6.86, 7.3, 1.11], "O96": [2.03, 10.34, 10.03], "O97": [5.9, 6.99, 3.65], "O98": [10.11, 9.96, 3.85], "O99": [1.35, 1.07, 2.79], "O100": [1.04, 3.75, 2.24], "O101": [5.05, 10.3, 3.54], "O102": [3.52, 5.69, 2.01], "O103": [8.98, 4.29, 8.34], "O104": [10.66, 11.5, -0.05], "N105": [2.35, 4.81, 4.66]}}, "gap_in_hse06_ev": 2.2, "gap_in_r2scan_ev": 1.18, "levels": [{"charges": "+1/0", "above_valence_edge_in_hse06_ev": 1.46, "below_conduction_edge_in_hse06_ev": 0.74, "above_valence_edge_in_r2scan_ev": 0.52}, {"charges": "0/−1", "above_valence_edge_in_hse06_ev": 1.77, "below_conduction_edge_in_hse06_ev": 0.42, "above_valence_edge_in_r2scan_ev": 1.13}], "vertical_levels": [{"from_charge": "−1", "to_charge": "0", "above_valence_edge_in_hse06_ev": 0.59, "below_conduction_edge_in_hse06_ev": 1.6}], "u_by_charge_in_hse06_ev": {"0": 0.31}, "states_in_hse06": [{"charge": "+1", "unpaired_electrons": 0, "carriers": "on or beside the defect", "lowest_of_the_charges_tried_at_fermi_levels": "below 1.46 eV", "formation_energy_in_hse06_ev": 3.37, "formation_energy_in_r2scan_ev": 4.27, "correction_included_in_hse06_ev": 0.11, "bonds_of_the_added_N": "O at 1.52, In at 2.13, In at 2.29, In at 2.31 Å", "new_bonds_between_anions": ["O86–N105 at 1.52 Å"], "other_minima": [{"uncorrected_energy_over_this_in_hse06_ev": 0.39, "unpaired_electrons": 2}], "unpaired_electrons_tried_in_either_method": [0, 2], "starts": {"HSE06": 2, "r²SCAN": 12}, "largest_force_ev_per_angstrom": 0.006, "relaxed_positions_of_atoms_that_moved_over_0.15_angstrom": {"In7": [10.58, 5.07, 2.86], "In20": [4.34, 5.83, 4.05], "In27": [2.34, 4.22, 6.8], "O45": [8.32, 3.26, 5.91], "O49": [4.45, 5.25, 6.08], "O62": [5.67, 6.56, 9.18], "O74": [6.43, 4.54, 0.95], "O79": [8.72, 3.83, 2.89], "O86": [11.13, 4.39, 4.74], "N105": [1.53, 4.78, 4.91]}}, {"charge": "0", "unpaired_electrons": 1, "carriers": "on or beside the defect", "lowest_of_the_charges_tried_at_fermi_levels": "above 1.46 eV and below 1.77 eV", "formation_energy_in_hse06_ev": 4.83, "formation_energy_in_r2scan_ev": 4.79, "bonds_of_the_added_N": "In at 2.14, In at 2.15, In at 2.15 Å", "atoms_with_most_spin": [{"atom": "N105", "spin": 0.87}], "unpaired_electrons_tried_in_either_method": [1], "starts": {"HSE06": 1, "r²SCAN": 19}, "largest_force_ev_per_angstrom": 0.025, "relaxed_positions_of_atoms_that_moved_over_0.15_angstrom": {"In35": [2.2, 2.72, 3.84], "N105": [2.49, 4.7, 4.61]}}, {"charge": "−1", "unpaired_electrons": 0, "lowest_of_the_charges_tried_at_fermi_levels": "above 1.77 eV", "formation_energy_in_hse06_ev": 6.6, "formation_energy_in_r2scan_ev": 5.92, "correction_included_in_hse06_ev": 0.08, "bonds_of_the_added_N": "In at 2.16, In at 2.20, In at 2.25, In at 2.28, In at 2.56 Å", "other_minima": [{"uncorrected_energy_over_this_in_hse06_ev": 0.23, "unpaired_electrons": 0}], "unpaired_electrons_tried_in_either_method": [0], "starts": {"HSE06": 2, "r²SCAN": 7}, "largest_force_ev_per_angstrom": 0.01, "relaxed_positions_of_atoms_that_moved_over_0.15_angstrom": {"In7": [11.26, 5.23, 3.31], "In10": [8.96, 2.43, 4.14], "In11": [7.76, 8.45, 10.65], "In12": [1.4, 7.1, 5.65], "In17": [10.42, 6.69, 0.2], "In24": [0.78, 10.99, 3.9], "In33": [7.57, 5.68, 2.74], "In35": [2.3, 2.79, 3.83], "O63": [0.6, 7.22, 3.66], "O68": [9.78, 8.67, 1.02], "O70": [8.83, 6.91, 9.52], "O71": [9.74, 6.01, 1.98], "O74": [6.19, 4.33, 0.49], "O79": [7.94, 3.68, 2.72], "O84": [2.01, 8.97, 6.33], "O85": [5.6, 4.3, 3.8], "O86": [10.3, 3.98, 4.59], "O93": [8.7, 6.53, 4.3], "O95": [6.96, 7.14, 1.19], "N105": [2.15, 4.88, 4.62]}}]}